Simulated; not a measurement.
{"formula": "CsBr3", "space_group": "Pnma", "property": "relaxed structure and formation energy", "method": {"name": "r²SCAN+rVV10", "program": "dft", "known_error": "On compounds with a large volume per atom in our tests, it missed measured formation enthalpies by 0.06 eV per atom and volumes by 1.7% on average. Its competing phases and elements may have used one too. Put on one zero, their energies agreed within 0.13 meV per atom in nine of ten, but about one magnetic run in fifty ended in another state."}, "notes": ["A learned potential took the relaxation's first steps, and DFT finished it. No distortion of lower symmetry was looked for, except any that an order of spins or orbitals brings, so the crystal may be unstable against one.", "The hull is built from a list of measured and predicted phases of these elements, in the same method. Most of those were relaxed by a learned potential and then loosely by DFT, which in a few left the potential's cell as it was.", "A label such as Br1 counts that element's sites, in the structure's order.", "The formation energy is relative to bcc Cs and solid Br₂.", "Our list of phases has no other structure of this formula, so none was compared.", "The gap of a halide in r²SCAN+rVV10 is typically 25 to 35% too narrow, by our tests."], "values": {"formation_energy_eV_per_atom": -1.102, "energy_above_hull_meV_per_atom": 0, "cohesive_energy_eV_per_atom": 2.41, "band_gap_eV": 2.42, "gap_is_direct": false, "least_direct_gap_eV": 2.5, "density_g_per_cm3": 4.08, "volume_Å3_per_atom": 37.88, "magnetic_order": "none", "dimensions_of_bonding": 3, "is_polar": false, "nearest_neighbours_Å": {"Br–Br": 2.5, "Cs–Br": 3.51}, "neighbours": {"Cs": "10 Br at 3.51 to 4.02 Å [1 more Br at 4.40 Å]", "Br1": "2 Br at 2.50 and 2.65 Å (178° apart) and 2 Cs at 3.76 Å", "Br2": "1 Br at 2.65 Å and 4 Cs (1 at 3.51, 2 at 3.58 and 1 at 3.62 Å)", "Br3": "1 Br at 2.50 Å and 4 Cs (1 at 3.66, 1 at 3.76 and 2 at 4.02 Å)"}, "lowest_mixture_of_other_formulas": [{"formula": "CsBr4", "space_group": "P2_1/c", "share_of_atoms": 0.833, "formation_energy_eV_per_atom": -0.894, "structure_is_by_analogy": true}, {"formula": "CsBr", "space_group": "Pm-3m", "share_of_atoms": 0.167, "formation_energy_eV_per_atom": -2.06, "structure_is_from": "the Materials Project"}], "energy_above_that_mixture_meV_per_atom": -14}, "measured": ["Measured: formation enthalpy -432.6 kJ/mol (298.15 K, National Bureau of Standards evaluation of measurements)."], "structure": {"cell": {"a": 9.818, "b": 6.451, "c": 9.57}, "sites": [["Cs", "4c", 0.1837, 0.25, 0.0406], ["Br", "4c", 0.1206, 0.25, 0.5604], ["Br", "4c", 0.3237, 0.25, 0.3778], ["Br", "4c", 0.4361, 0.25, 0.7593]], "relaxed_in": "r²SCAN+rVV10", "before_relaxation": {"source": "a calculated one from the Materials Project", "space_group": "Pnma", "cell": {"a": 10.056, "b": 6.639, "c": 9.684}, "sites": [["Cs", "4c", 0.1847, 0.25, 0.0416], ["Br", "4c", 0.1249, 0.25, 0.5631], ["Br", "4c", 0.3237, 0.25, 0.3833], ["Br", "4c", 0.442, 0.25, 0.7614]]}}, "notes_on_the_results": {"notes": ["The relaxed crystal is itself among the listed phases, one from the Materials Project, and the Materials Project or the COD lists a sample in its space group.", "No moments survive from a start with parallel spins.", "The band gap is indirect, from the zone-boundary point k = (0, 0.5, 0) to the zone-boundary point k = (0, 0, 0.5). The least direct gap lies at a point near k = (0, 0.43, 0). Here k is in the reciprocal axes of the conventional cell."]}, "run_times": {"relaxation_and_ground_state": ["r²SCAN+rVV10 single point (16 atoms, 16 k-points, spin-polarised): 21 s on 4 vCPUs (AMD EPYC).", "r²SCAN+rVV10 relaxation, 2 runs (16 atoms): 12 s (72 k-points, 2 steps) and 16 s (16 k-points, 9 steps) on 16 vCPUs (AMD EPYC).", "r²SCAN+rVV10 single point with band energies, 3 runs (16 atoms, 16 k-points): from 9 s (bands at 14 k-points) to 11 s (bands at 27 k-points) on 16 vCPUs (AMD EPYC), summing to 31 s.", "Together these used 17 vCPU-minutes."]}}